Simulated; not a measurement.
{"material": "amorphous Ag₁₃Te₈₇", "family": "selector and phase-change alloys", "design": {"base": "Te", "second": "Ag", "second_percent": 13, "third": null, "third_percent": 0, "fourth": null, "fourth_percent": 0}, "nominal_atomic_percent": {"Ag": 13.0, "Te": 87.0}, "method": "The learned potential PET-MAD-S 1.6 cooled 6 melts of about 100 atoms (starting temperature 800 to 900 K) at 6.2 to 7 K/ps, under 1 GPa and with its pressure corrected to DFT's, to 45% of their starting temperature, and then to 300 K in a few ps. r²SCAN+rVV10 then relaxed each glass's atoms and volume at 0 K. The melts were cooled under a load, which was chosen to bring six trial glasses near their measured densities. So fast a quench leaves more disorder than a real glass has, and the composition may really crystallise or unmix. VASP then calculated the cells in r²SCAN+rVV10 at one k-point, without spin. A cell counts as relaxed if no force is over 0.15 eV/Å. A learned potential proposes how the ions follow a strain or a field, and directions in which it slides are pinned. That can leave one cell's modulus a fifth too high. The moduli are Voigt's averages, an upper bound. Neighbours are counted within 0.4 Å of the sum of their covalent radii but not across four-membered rings, and their means are over the atoms. The mean bond length averages each kind of bond's median. The formation energy is from the elements' crystals and molecules, whose runs had their own cutoff and k-meshes, with no correction. The electrons' responses are plain r²SCAN's. The spectrum is of independent electrons on a finer mesh, with the empty bands raised by HSE06's shift. Tauc's line is fitted where α is 100,000 to 400,000 per cm. The index is at 1550 nm, from that spectrum alone. The index leaves out the defects' absorption, below the Tauc gap or under 0.25 eV in r²SCAN. A nearly gapless cell's index can be a fifth from the others'.", "check_against_measurements": {"summary": "Against measurements on chalcogenide films and glasses, this method's mean error, and its root-mean-square error in a change, were: density 3% low and 4% (32 cases, and 1 with no value); Young's modulus 14% low and 20% (32 cases); index 7% high and 11% (18 cases); dielectric constant κ 4% high and 24% (8 cases, and 2 with no value); Tauc gap 22% low and 29% (27 cases). Over amorphous materials of all sorts, they were 1% high and 2% for 50 bond lengths, and 1% high and 13% for 53 coordination numbers. Between like materials the Tauc gap did no better than predicting no change. There were too few cases to judge dielectric constant κ. No formation energy or thermal conductivity was compared.", "properties": {"density": {"bar": "met", "least_change_taken_as_resolved": "10%"}, "Young's modulus": {"bar": "missed, with an error in a change of 20%, against a bar of 13% and 44% for predicting no change", "least_change_taken_as_resolved": "22%"}, "refractive index": {"bar": "missed, with an error in a change of 11%, against a bar of 3.5% and 22% for predicting no change", "least_change_taken_as_resolved": "13%"}, "mean bond length": {"bar": "missed, with an error in a change of 2.7% among films, against a bar of 2% and 22% for predicting no change", "least_change_taken_as_resolved": "4%"}, "mean coordination number": {"bar": "missed, with an error in a change of 13% (15% among films), against a bar of 10% and 69% for predicting no change", "least_change_taken_as_resolved": "17%"}}, "failed": {"Tauc gap, between like materials": "an error in a change of 29%, against a bar of 9% and 24% for predicting no change"}}, "density_g_per_cm3": {"mean": 6.296, "standard_error": 0.02, "cells": 6}, "youngs_modulus_gpa": {"mean": 25.563, "standard_error": 0.772, "cells": 5}, "refractive_index": {"mean": 5.465, "standard_error": 0.104, "cells": 4}, "mean_coordination": {"mean": 3.076, "standard_error": 0.031, "cells": 6}, "mean_bond_length_angstrom": {"mean": 2.885, "standard_error": 0.006, "cells": 6}, "formation_energy_ev_per_atom": {"mean": 0.092, "standard_error": 0.002, "cells": 6}, "reuss_lower_bound_on_youngs_modulus_gpa": 23.755, "neighbours": {"Ag": {"Ag": {"number": 0.385, "median_distance_angstrom": 2.96}, "Te": {"number": 4.449, "median_distance_angstrom": 2.864}}, "Te": {"Ag": {"number": 0.662, "median_distance_angstrom": 2.864}, "Te": {"number": 2.153, "median_distance_angstrom": 2.896}}}, "notes_on_the_results": {"remarks": ["Cell 1 gave no response to a field. Its gap in r²SCAN is under 0.25 eV, which is too narrow for a finite field.", "Cell 2 gave no response to a field. Its gap in r²SCAN is under 0.25 eV, which is too narrow for a finite field.", "Cell 2 gave no elastic constants. The learned potential, which proposes the ions' moves, kept sliding into other minima.", "Cell 3 gave no response to a field. Its gap in r²SCAN is under 0.25 eV, which is too narrow for a finite field.", "Cell 4 gave no response to a field. Its gap in r²SCAN is under 0.25 eV, which is too narrow for a finite field.", "HSE06's highest filled and lowest empty levels at Γ, which may be a defect's, lie 0.21, 0.23, 0.26, 0.31 eV apart in the cells. It puts the six levels on each side of the gap 0.19 eV further apart, on average, than r²SCAN does.", "No Tauc gap is given, since the fitted line ends below the cells' lowest transitions.", "The cells' own indices are 5.182, 5.673, 5.546, 5.495, and those cells' mean density is 6.281 g/cm³.", "These cells' mean spectrum absorbs at the index's wavelength (α is about 200,000 cm⁻¹), so that figure is the real part."]}, "run_times": ["melt and quench on the learned potential PET-MAD-S 1.6 (with VASP's single points, to correct its pressure), 6 runs (97 to 104 atoms): 4,966 to 7,530 s each on 4 vCPUs (AMD EPYC).", "r²SCAN+rVV10 relaxation in VASP, 6 runs (97 to 104 atoms): 1,108 to 3,649 s each on 16 vCPUs (AMD EPYC, Intel Xeon).", "a step, with no result, 4 runs: 110 to 197 s each on 16 vCPUs (AMD EPYC, Intel Xeon).", "r²SCAN+rVV10 elastic constants in VASP, 5 runs (97 to 104 atoms): 973 to 2,729 s each on 16 vCPUs (AMD EPYC).", "HSE06 levels in VASP, 4 runs (97 to 104 atoms): 315 to 613 s each on 16 vCPUs (AMD EPYC, Intel Xeon).", "r²SCAN optical spectrum in VASP, 4 runs (97 to 104 atoms): 753 to 981 s each on 16 vCPUs (AMD EPYC, Intel Xeon).", "r²SCAN+rVV10 elastic constants in VASP, with no result: 442 s on 16 vCPUs (AMD EPYC)."]}